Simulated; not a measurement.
{"formula": "Hf5Ge2Sb2", "space_group": "Cmce", "property": "orbital make-up of the electronic states", "method": {"name": "r²SCAN, with Löwdin's projections of the states", "program": "our DFT code", "known_error": "In our tests on 61 crystals, our DFT code and VASP agreed within 0.05 eV on a centre and 1 point on a share nine times in ten, but another choice of orbitals often changes a share by 10 to 60% of itself, and typically moves a centre by 0.1 eV, or by 0.3 for an early metal's d and 0.7 for a metal's p."}, "notes": ["Our DFT code projects the states on free atoms' orbitals, made orthogonal by Löwdin's method, and our own script averages over energy, so counts and shares are approximate.", "A shell's centre is the mean energy of the middle 80% of its filled states, over all its element's atoms, and its marks are the means around their 10% and 90% points. Its count includes its share of the bonds, so a formally empty shell has one too.", "Energies are from the Fermi level, and states are counted down to −17 eV. A shell may have gaps between its marks, so its centre is a mean and needn't be a level. Weight in a distant band can pull a mark far out, and the centre too.", "Densities of states are of both spins, and are converged to about 5%, except beside narrow peaks and in dips. Those at the Fermi level are averaged over about 0.1 eV, so beside a steep edge they take in its tail.", "The rest of the states lies in shells that aren't named, such as most elements' outer s, or in no orbital, as between the atoms. Most metals' empty p shells aren't projected on, so their neighbours' counts and shares take in part of that weight.", "These states are calculated without spin–orbit coupling, which would split Hf 5d and Sb 5p."], "structure": {"cell": {"a": 14.078, "b": 7.289, "c": 7.237}, "sites": [["Hf", "4a", 0, 0, 0], ["Hf", "16g", 0.1265, 0.1605, 0.3349], ["Ge", "8f", 0, 0.1339, 0.6318], ["Sb", "8d", 0.2061, 0, 0]], "relaxed_in": "r²SCAN", "starting_structure": "a calculated one from the Alexandria database"}, "values": {"filled_shells": {"Hf 5d": {"electrons_per_atom": 3.2, "centre_eV": -2.55, "lower_mark_eV": null, "upper_mark_eV": -0.5}, "Ge 4s": {"electrons_per_atom": 1.2, "centre_eV": -9.68, "lower_mark_eV": -11.2, "upper_mark_eV": -6.6}, "Ge 4p": {"electrons_per_atom": 3.0, "centre_eV": -3.7, "lower_mark_eV": -6.5, "upper_mark_eV": -2.0}, "Sb 5s": {"electrons_per_atom": 1.4, "centre_eV": -10.5, "lower_mark_eV": -11.5, "upper_mark_eV": -7.8}, "Sb 5p": {"electrons_per_atom": 3.6, "centre_eV": -3.79, "lower_mark_eV": -5.8, "upper_mark_eV": -2.1}}, "states_at_the_fermi_level_per_eV_per_atom": 0.37, "mean_states_per_eV_per_atom_in_ranges_from_the_fermi_level": {"−1.5 to 0 eV": 0.49, "−0.3 to 0 eV": 0.32, "0 to 0.3 eV": 0.5, "0 to 1.5 eV": 0.56}, "shares_at_the_fermi_level_percent": {"Hf 5d": 82, "Ge 4p": 6, "Sb 5p": 5, "Ge 4s": 1, "Sb 5s": 1, "the rest": 7}, "states_at_the_fermi_level_per_eV_per_atom_of_its_element": {"Hf 5d": 0.55, "Ge 4s": 0.012, "Ge 4p": 0.096, "Sb 5s": 0.009, "Sb 5p": 0.08}}, "ground_state": {"method": "r²SCAN", "program": "our DFT code", "energy_above_hull_meV_per_atom": 11, "magnetic_order": "none"}, "notes_on_the_results": {"notes": ["Part of Hf 5d lies far down, among the s bands, which pull its lower mark down to −7.3 eV, so that isn't given as a value.", "Within 1.5 eV of the Fermi level the density of states, per eV and atom and averaged over about 0.1 eV, is highest (0.78) at −0.85 eV. It stays above half of that from −1.18 to −0.28 eV. Within 1.5 eV of the Fermi level it is lowest (0.22) at −1.35 eV."]}, "run_times": {"this_property": ["Our DFT code, r²SCAN single point with density of states (18 atoms, 180 k-points, 900-point k-mesh for the density of states): 2.2 min on 16 vCPUs (Intel Xeon)."]}}